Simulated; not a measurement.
{"formula": "BaLaCrTiO6", "space_group": "F-43m", "property": "phonon spectrum", "method": {"name": "harmonic phonons by finite displacements in r²SCAN+U", "program": "Our DFT code for the forces and phonopy 4.13 for the interpolation, with our own scripts for the force constants and sums", "known_error": "In our tests of r²SCAN, 11 of 136 crystals with a measured structure had an imaginary mode, and in 7 crystals whose lowest mode was at 20i to 73i cm⁻¹, VASP's lay within 9 cm⁻¹ of it."}, "notes": ["The force constants are from frozen waves at 4 distinct wavevectors, on a superlattice that is at least 11 Å across.", "Its magnetic state has less symmetry than its space group, as has any distortion that comes with it, which can split modes, and where it makes two kinds of one named point, the softer is listed.", "The LO–TO splitting is from Born charges and ε∞ found by perturbation theory in our DFT code with PBEsol+U, on the crystal as relaxed in PBEsol+U, with a U of 2.8 eV on Cr, so the longitudinal modes and the highest frequency are less sure than the rest.", "The zone's boundary is listed only where a wave doubles the cell.", "The dispersion's lines are in the reciprocal axes of the conventional cell, and run from Γ up to the wave that doubles the primitive cell. A point with * is interpolated, which is least sure for the lowest branches, and can make a real mode imaginary. At ζ = 0 the longitudinal modes have their shift for that direction. The moments make some equivalent directions unlike. Each line is only one of those, and its indices don't say which.", "A negative frequency is an imaginary one.", "The remaining notes are on the crystal's structure and ground state.", "In our tests on oxides, the gap in r²SCAN with a U missed measured ones by 0.5 eV on average, and was about as often too wide as too narrow.", "r²SCAN+U can choose the wrong magnetic order, or give one to a crystal that really has none."], "caution": "Some of these results are doubtful; see the notes after them.", "values": {"has_imaginary_modes": true, "most_imaginary_frequency_cm-1": -135, "most_imaginary_at": "Γ", "highest_frequency_cm-1": 779, "optical_frequencies_at_gamma_cm-1": [-135, -135, -135, 36, 36, 36, 167, 167, 167, 304, 304, 306, 322, 322, 325, 390, 390, 390, 423, 424, 424, 534, 534, 535, 556, 558, 779], "frequencies_at_zone_boundary_cm-1": {"X": [-75, -6, -6, 89, 124, 124, 161, 161, 172, 220, 220, 245, 274, 291, 291, 334, 334, 338, 367, 367, 435, 435, 464, 501, 520, 520, 524, 563, 697, 753], "L": [-22, 26, 28, 83, 89, 89, 138, 154, 154, 181, 181, 270, 285, 302, 320, 321, 359, 361, 374, 375, 407, 408, 462, 495, 546, 548, 548, 548, 740, 756]}, "dispersion_cm-1": {"(ζ, 0, 0)": {"ζ = 0": [-135, -135, -135, 0, 0, 0, 36, 36, 106, 167, 167, 184, 304, 304, 306, 322, 325, 389, 390, 390, 413, 423, 424, 463, 534, 535, 556, 558, 686, 779], "ζ = 1/2*": [-109, -15, -14, 81, 82, 100, 108, 108, 131, 167, 167, 220, 313, 315, 320, 323, 324, 326, 376, 376, 435, 436, 437, 486, 531, 532, 539, 566, 707, 770], "ζ = 1": [-73, -13, -9, 89, 124, 124, 161, 162, 172, 218, 219, 245, 275, 293, 294, 334, 335, 337, 368, 369, 434, 435, 465, 500, 520, 520, 524, 565, 699, 753]}, "(ζ, ζ, 0)": {"ζ = 0": [-135, -135, -135, 0, 0, 0, 36, 36, 106, 167, 167, 184, 304, 304, 306, 322, 325, 389, 390, 390, 413, 423, 424, 463, 534, 535, 556, 558, 686, 779], "ζ = 1/2*": [-37, 32, 44, 72, 110, 118, 123, 133, 158, 183, 189, 241, 292, 295, 311, 340, 350, 356, 371, 375, 409, 414, 468, 494, 528, 540, 545, 555, 724, 760], "ζ = 1": [-75, -6, -6, 89, 124, 124, 161, 161, 172, 220, 220, 245, 274, 291, 291, 334, 334, 338, 367, 367, 435, 435, 464, 501, 520, 520, 524, 563, 697, 753]}, "(ζ, ζ, ζ)": {"ζ = 0": [-135, -135, -135, 0, 0, 0, 36, 36, 106, 167, 167, 185, 304, 304, 306, 322, 324, 389, 390, 390, 413, 424, 424, 464, 534, 534, 556, 558, 686, 779], "ζ = 1/4*": [-99, -52, -52, 39, 40, 88, 88, 90, 126, 173, 173, 199, 296, 319, 320, 341, 342, 355, 372, 372, 421, 422, 442, 480, 536, 537, 556, 558, 705, 775], "ζ = 1/2": [-22, 26, 28, 83, 89, 89, 138, 154, 154, 181, 181, 270, 285, 302, 320, 321, 359, 361, 374, 375, 407, 408, 462, 495, 546, 548, 548, 548, 740, 756]}}, "density_of_states": {"bin_width_cm-1": 40, "percent_of_modes": [5, 4, 6, 8, 9, 2, 4, 9, 9, 8, 7, 3, 4, 11, 1, 0, 0, 2, 3, 1], "percent_imaginary": 3.9}, "mean_frequency_cm-1": null, "zero_point_energy_meV_per_atom": null, "vibrational_entropy_J_per_K_mol_atoms": null, "isochoric_heat_capacity_J_per_K_mol_atoms": null}, "structure": {"cell": {"a": 7.877}, "sites": [["Ba", "4a", 0, 0, 0], ["La", "4b", 0.5, 0.5, 0.5], ["Cr", "4c", 0.25, 0.25, 0.25], ["Ti", "4d", 0.75, 0.75, 0.75], ["O", "24g", 0.5016, 0.25, 0.25]], "relaxed_in": "r²SCAN+U (U = 1 eV on Cr and 1.4 eV on Ti)", "starting_structure": "a calculated one from the Materials Project"}, "ground_state": {"method": "r²SCAN+U", "program": "our DFT code", "energy_above_hull_meV_per_atom": 37, "magnetic_order": "antiferromagnetic"}, "notes_on_the_results": {"notes": ["There are imaginary modes at 4 of the 4 wavevectors that were calculated. The lowest calculated mode is 135i cm⁻¹ at Γ. It has 100% of its kinetic energy on O. O moves furthest. So the crystal would distort at 0 K, unless zero-point motion prevents it. Heat can make such a structure stable, which harmonic phonons can't show.", "The optical frequencies at Γ are without the shift of the longitudinal modes, which takes none above the highest.", "The sums over the modes don't count as values, since they need every mode to be real. With every imaginary mode, which is 3.9% of all, taken as a real one of the same size, the sums over the zone give a mean frequency of 318 cm⁻¹, a zero-point energy of 59.2 meV per atom, and at 298 K an entropy of 24.6 and a heat capacity of 19.9 J/(K·mol of atoms). The lowest gap in the spectrum runs from 509 to 516 cm⁻¹.", "The forces are those of its calculated antiferromagnetic order at 0 K."]}, "run_times": {"this_property": ["Our DFT code, r²SCAN+U single point (20 atoms, 108 k-points, spin-polarised): 43 s on 4 vCPUs (AMD EPYC).", "Our DFT code, r²SCAN+U single point, 46 runs (spin-polarised): from 22 s (20 atoms, 108 k-points) to 76 s (40 atoms, 54 k-points) on 16 vCPUs, summing to 29 min.", "Our DFT code, PBEsol+U single point, 2 runs (20 atoms, spin-polarised): 13 s (36 k-points) and 23 s (150 k-points) on 4 vCPUs (AMD EPYC).", "Our DFT code, PBEsol+U relaxation (20 atoms, 36 k-points, spin-polarised, 5 steps): 26 s on 4 vCPUs (AMD EPYC).", "Our DFT code, PBEsol+U single point with band energies (20 atoms, 150 k-points, bands at 50 k-points, spin-polarised): 25 s on 16 vCPUs (AMD EPYC).", "Our DFT code, PBEsol+U single point with band energies (20 atoms, 150 k-points, bands at 16 k-points, spin-polarised): 39 s on 4 vCPUs (AMD EPYC).", "Our DFT code, PBEsol+U DFPT permittivity and Born charges with their ground state (20 atoms, 64 k-points, further k-points of its own for the field's response, spin-polarised): 41 s on 16 vCPUs (AMD EPYC).", "phonopy, phonon spectrum and thermal properties from given force constants (10 atoms): 3 s on 4 vCPUs (AMD EPYC).", "phonopy, phonon density of states from given force constants (10 atoms): 3 s on 4 vCPUs (AMD EPYC).", "phonopy, phonon dispersion from given force constants (10 atoms): 2 s on 4 vCPUs (AMD EPYC).", "Together these used 8.2 vCPU-hours."]}}